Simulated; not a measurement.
{"formula": "Ca4NpN5", "space_group": "I4/m", "property": "refractive index and optical absorption", "method": {"name": "r²SCAN with spin–orbit coupling, by independent particles, with the shift that would give HSE06's gap without the coupling, and without excitons, local fields or phonons", "program": "dft", "known_error": "In our tests it missed 15 measured gaps of compounds of Tl, Pb or Bi by 0.4 eV on average, mostly too low, and eight refractive indices were 4% too high."}, "notes": ["Each transition is smeared by 0.1 eV, which limits how well an onset is placed.", "The remaining notes are on the crystal's structure and ground state.", "The gap in r²SCAN is typically 20 to 30% too narrow, by our tests.", "With spin–orbit coupling a gap in r²SCAN is usually too narrow, so it needn't be nearer the real one than the gap without."], "caution": "Some of these results are doubtful; see the notes after them.", "structure": {"cell": {"a": 7.703, "c": 4.903}, "sites": [["Ca", "8h", 0.2029, 0.3982, 0], ["Np", "2a", 0, 0, 0], ["N", "2b", 0, 0, 0.5], ["N", "8h", 0.0797, 0.7445, 0]], "relaxed_in": "r²SCAN", "starting_structure": "a calculated one from the Alexandria database"}, "values": {"refractive_index_at_long_wavelengths": 2.49, "electronic_permittivity": 6.19, "refractive_index_at_589_nm": 2.72, "refractive_index_at_589_nm_by_polarisation": {"across c": 2.71, "along c": 2.73}, "birefringence_at_long_wavelengths": 0.066, "birefringence_at_589_nm": 0.017, "abbe_number": null, "onset_of_direct_absorption_at_1_per_μm_eV": 2.35, "onset_above_band_gap_eV": 0.07, "onset_of_direct_absorption_at_10_per_μm_eV": 2.97, "direct_absorption_at_589_nm_per_μm": 0, "efficiency_of_an_ideal_solar_cell_0.5_μm_thick_by_direct_absorption_percent": 14.5}, "ground_state": {"method": "r²SCAN", "program": "dft", "energy_above_hull_meV_per_atom": 0, "magnetic_order": "none"}, "notes_on_the_results": {"notes": ["Every transition is moved up by 1.39 eV, which without the coupling would make the least direct gap 2.57 eV, as in HSE06. The coupling narrows r²SCAN's least direct gap by 0.22 eV, to 0.96 eV, which the shift makes 2.35 eV. It narrows r²SCAN's band gap by 0.29 eV, and the same change turns the 2.57 eV in HSE06 into 2.28 eV.", "Up to 9 eV, the mean ε₂, smoothed by 0.1 eV, has peaks of 4.2 at 3.8 eV, 5.3 at 4.6 eV, 6.9 at 5.6 eV and 9.0 at 6.3 eV.", "The mean index rises by 0.2786 from 656 to 486 nm, for an Abbe number of 6.2, which doesn't count, since the crystal absorbs at or near those wavelengths.", "Sunlight (AM1.5G) offers 9.3 mA/cm² above the band gap of 2.28 eV, of which a film 500 nm thick on a mirror, with no reflection at its front, absorbs 8.0 by direct transitions. With only the radiative loss of a perfect absorber with that gap, a film's efficiency would be 14.5%. That is as uncertain as the absorption near the edge.", "Without the coupling, by the same functional and shift, absorption would reach 1 per μm at 2.63 eV, which is 0.06 eV above its band gap of 2.57 eV; the index at 589 nm would be 2.67; a film's efficiency would be 9.6%.", "With an empty 5f shell, the real absorption can begin far under HSE06's gap. UO₃'s begins about 1 eV under it (Wei et al., Chem. Sci. 16, 6744, 2025), and uranyl salts absorb from 2.5 eV (Skrodzki et al., Sci. Rep. 8, 11629, 2018), though our HSE06 gives UO₂F₂ a gap of 5.0 eV. The shift exceeds the unshifted direct gap with the coupling, so the strength of the absorption near the edge is uncertain. r²SCAN misplaces the f levels of Np, so the transitions from or to them are unreliable."]}, "run_times": {"this_property": ["r²SCAN single point (10 atoms, 81 k-points): 11 s on 4 vCPUs (Intel Xeon).", "HSE06 single point with band energies (10 atoms, 6×6×6 k-mesh, bands at 3 k-points): 78 s on 16 vCPUs (Intel Xeon).", "r²SCAN+SOC single point with band energies (10 atoms, 81 k-points, with a search for the band edges over many further k-points): 32 s on 16 vCPUs (AMD EPYC).", "r²SCAN+SOC single point with independent-particle optics (10 atoms, 360 k-points, 9,720-point k-mesh for the optics, 128 empty bands): 30 min on 32 vCPUs (Intel Xeon).", "r²SCAN single point with independent-particle optics (10 atoms, 360 k-points, 9,720-point k-mesh for the optics, 64 empty bands): 4.4 min on 16 vCPUs (Intel Xeon).", "r²SCAN single point with independent-particle optics (10 atoms, 108 k-points, 64 empty bands, k·p interpolation between the k-points): 7.9 min on 4 vCPUs (Intel Xeon).", "Together these used 18 vCPU-hours."]}}